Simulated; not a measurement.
{"formula": "V2WO6", "space_group": "P4_2/mnm", "property": "relaxed structure and formation energy", "method": {"name": "r²SCAN+U (U = 1 eV on V and 3 eV on W)", "program": "dft", "known_error": "On oxides and halides with a U in our tests, it missed measured formation enthalpies by 0.03 eV per atom and volumes by 1% on average."}, "notes": ["A learned potential took the relaxation's first steps, and DFT finished it. No distortion of lower symmetry was looked for, except any that an order of spins or orbitals brings, so the crystal may be unstable against one.", "The values with spin–orbit coupling rest on a further run, with no atom moved and the spins started along c. All the others leave it out.", "The hull is built from a list of measured and predicted phases of these elements, in the same method. Most of those were relaxed by a learned potential and then loosely by DFT, which in a few left the potential's cell as it was.", "The energies of the metals with a U, and of O₂, F₂ and Cl₂, each have a shift that is fitted to measured formation enthalpies.", "A label such as O1 counts that element's sites, in the structure's order.", "The formation energy is relative to V's fitted energy, W's fitted energy and O₂'s fitted energy.", "Our list of phases has no other structure of this formula, so none was compared.", "The formation energy isn't corrected for spin–orbit coupling.", "In our tests on oxides, the gap in r²SCAN with a U missed measured ones by 0.5 eV on average, and was about as often too wide as too narrow.", "r²SCAN+U can choose the wrong magnetic order, or give one to a crystal that really has none."], "caution": "Some of these results are doubtful; see the notes after them.", "structure": {"cell": {"a": 4.627, "c": 8.962}, "sites": [["V", "4e", 0, 0, 0.3346], ["W", "2a", 0, 0, 0], ["O", "4f", 0.2924, 0.2924, 0], ["O", "8j", 0.3025, 0.3025, 0.3408]], "relaxed_in": "r²SCAN+U (U = 1 eV on V and 3 eV on W)", "before_relaxation": {"source": "a measured one from the Crystallography Open Database", "space_group": "P4_2/mnm", "cell": {"a": 4.621, "c": 8.886}, "sites": [["V", "4e", 0, 0, 0.3347], ["W", "2a", 0, 0, 0], ["O", "4f", 0.2943, 0.2943, 0], ["O", "8j", 0.3018, 0.3018, 0.3385]]}}, "values": {"formation_energy_eV_per_atom": -2.421, "energy_above_hull_meV_per_atom": 0, "band_gap_eV": 0.98, "gap_is_direct": true, "least_direct_gap_eV": 0.98, "density_g_per_cm3": 6.61, "volume_Å3_per_atom": 10.66, "magnetic_order": "antiferromagnetic", "kind_of_order_is_decided_in_this_method": true, "net_moment_μB_per_formula_unit": 0.0, "band_gap_with_spin_orbit_eV": 0.96, "dimensions_of_bonding": 3, "is_polar": false, "nearest_neighbours_Å": {"W–O": 1.91, "V–O": 1.98}, "neighbours": {"V": "6 O (2 at 1.98, 2 at 2.01 and 2 at 2.03 Å) [VO₆ octahedron, angles 79 to 98°]", "W": "6 O (2 at 1.91 and 4 at 1.93 Å) [WO₆ octahedron, angles 84 to 96°]", "O1": "1 W at 1.91 Å and 2 V at 2.01 Å", "O2": "1 W at 1.93 Å and 2 V at 1.98 and 2.03 Å"}, "shortest_distances_of_other_pairs_Å": {"V–V": 2.97, "V–W": 3.0}, "lowest_mixture_of_other_formulas": [{"formula": "V3O5", "space_group": "P-1", "share_of_atoms": 0.444, "formation_energy_eV_per_atom": -2.519, "structure_is_from": "the Materials Project"}, {"formula": "VWO4", "space_group": "Cmmm", "share_of_atoms": 0.333, "formation_energy_eV_per_atom": -2.332, "structure_is_by_analogy": true}, {"formula": "WO3", "space_group": "Pbcn", "share_of_atoms": 0.222, "formation_energy_eV_per_atom": -2.2, "structure_is_from": "the Materials Project"}], "energy_above_that_mixture_meV_per_atom": -35}, "measured": ["Measured at an unlisted temperature: a = 4.621 Å and c = 8.886 Å (Hodeau et al., Acta Crystallographica B, 1978; COD 1008912). The relaxed volume is 1.1% larger. In the measured cell, the relaxed fractional coordinates put every atom within 0.03 Å of its measured place.", "Measured: density 6560 kg/m³.", "Measured: volume 10.55 Å³/atom (diffraction).", "Measured: volume 10.54 Å³/atom (diffraction)."], "notes_on_the_results": {"notes": ["One compound that might be among its lowest competing phases, W₂₅O₇₃ (from the Materials Project, space group P2/c, with 196 atoms in its primitive cell), went uncalculated, so the energy above the hull may be too low.", "The relaxed crystal is itself among the listed phases, one from the Materials Project, and the Materials Project or the COD lists a sample in its space group.", "Occupations of the d shells' natural orbitals, out of 1 for each spin, with U = 1 eV on V and 3 eV on W: V, majority 0.96, 0.95, 0.25 × 2, 0.16 and minority 0.21 × 2, 0.10, 0.08, 0.07; W, 0.40 × 2, 0.36, 0.33, 0.29 in both spins.", "The electrons with a U may settle in several states, and this is the lowest that a search found in this cell.", "The band gap is direct, at Z."]}, "run_times": {"relaxation_and_ground_state": ["r²SCAN+U single point, 15 runs (18 atoms): from 10 s (100 k-points, light settings) to 94 s (192 k-points, spin-polarised) on 4 vCPUs, summing to 7.3 min.", "r²SCAN+U single point, 10 runs (spin-polarised): from 18 s (18 atoms, 256 k-points) to 1.9 min (36 atoms, 75 k-points, light settings) on 16 vCPUs, summing to 7.2 min.", "r²SCAN+U search for the lowest filling of the orbitals, 2 runs (18 atoms, 18 k-points, spin-polarised, light settings): 17 s to 2.2 min each on 4 vCPUs.", "r²SCAN+U relaxation, 2 runs (18 atoms, 100 k-points, spin-polarised, 6 steps): 44 to 82 s each on 16 vCPUs (AMD EPYC).", "r²SCAN+U single point with band energies, 2 runs (18 atoms, 192 k-points, spin-polarised): 19 s (bands at 10 k-points) and 43 s (bands at 74 k-points) on 16 vCPUs.", "r²SCAN+U+SOC single point with band energies (18 atoms, 64 k-points, bands at 10 k-points): 72 s on 16 vCPUs (Intel Xeon).", "Together these used 3.7 vCPU-hours."]}}